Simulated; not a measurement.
{"formula": "Ag2Mo2O7", "space_group": "C2/m", "property": "Bader charges", "method": {"name": "r²SCAN, with Bader's analysis of the density", "program": "our DFT code", "known_error": "In our tests on over 100 crystals, our DFT code's and VASP's mean charges of an element differed by 0.01 e in the median, and by about 0.3 e at most, in perchlorates, where our DFT code's match a calculation with all the electrons."}, "notes": ["Sites are numbered by element in the order of the structure's list, and are given only where an element's atoms differ by 0.05 e or more.", "A Bader charge is not an oxidation state: in a salt it's usually smaller, and in an alloy it also counts how the atoms share the space.", "Our own script averages the atoms' charges, and gives any maximum of the density on a bond between two like atoms of a non-metal or metalloid to those atoms.", "The remaining notes are on the crystal's structure and ground state.", "r²SCAN puts Cu's and Ag's filled d levels too high, so such a compound's gap is typically 0.8 to 1.5 eV too narrow, and can close."], "caution": "The crystal's structure or ground state is in some doubt; see the notes after the results.", "structure": {"cell": {"a": 7.443, "b": 8.647, "c": 5.481, "beta": 101.52}, "sites": [["Ag", "4g", 0, 0.2967, 0], ["Mo", "4i", 0.2335, 0, 0.4213], ["O", "2c", 0, 0, 0.5], ["O", "4i", 0.3994, 0, 0.6971], ["O", "8j", 0.2483, 0.1653, 0.2427]], "relaxed_in": "r²SCAN", "starting_structure": "a calculated one from the Alexandria database"}, "values": {"mean_charges_e": {"Ag": 0.81, "Mo": 2.7, "O": -1.0}, "charges_of_unlike_sites_e": {"O1": -1.13, "O2": -1.0, "O3": -0.98}, "mean_basin_volumes_Å3": {"Ag": 19.5, "Mo": 11.0, "O": 16.0}}, "ground_state": {"method": "r²SCAN", "program": "our DFT code", "energy_above_hull_meV_per_atom": 22, "magnetic_order": "none"}, "notes_on_the_results": {"notes": ["The remaining notes are on the crystal's structure and ground state.", "The crystal lies 22 meV per atom above another structure of this formula, one from Alexandria in space group P-1."]}, "run_times": {"this_property": ["Our DFT code, r²SCAN single point with Bader charges (11 atoms, 240 k-points): 21 s on 4 vCPUs (AMD EPYC)."]}}